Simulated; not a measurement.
{"formula": "NaBa4Bi3O12", "space_group": "Im-3m", "property": "orbital make-up of the electronic states", "method": {"name": "r²SCAN, with Löwdin's projections of the states", "program": "our DFT code", "known_error": "In our tests on 61 crystals, our DFT code and VASP agreed within 0.05 eV on a centre and 1 point on a share nine times in ten, but another choice of orbitals often changes a share by 10 to 60% of itself, and typically moves a centre by 0.1 eV, or by 0.3 for an early metal's d and 0.7 for a metal's p."}, "notes": ["Our DFT code projects the states on free atoms' orbitals, made orthogonal by Löwdin's method, and our own script averages over energy, so counts and shares are approximate.", "A shell's centre is the mean energy of the middle 80% of its filled states, over all its element's atoms, and its marks are the means around their 10% and 90% points. Its count includes its share of the bonds, so a formally empty shell has one too.", "What a shell has below the lowest energy that is counted, as in the 2s bands of N, O and F, is left out, so its count can be short.", "Energies are from the valence-band top, and states are counted down to −12 eV, or −17 for Ba 5p and Bi 6s. A shell may have gaps between its marks, so its centre is a mean and needn't be a level. Weight in a distant band can pull a mark far out, and the centre too.", "The shares of the highest filled and the lowest empty state are means over any states that are degenerate with them. Those within 0.3 eV can differ, since a flatter band nearby can outweigh that state.", "The rest of the states lies in shells that aren't named, such as most elements' outer s, or in no orbital, as between the atoms. Most metals' empty p shells aren't projected on, so their neighbours' counts and shares take in part of that weight.", "The empty d shell of Ba is projected on for the shares, and not for the counts.", "The d shell of Ba is wide enough to take in part of the neighbours' states, so its weight in the filled states can be too high.", "These states are calculated without spin–orbit coupling, which would split Ba 5p and Bi 6p.", "The remaining notes are on the crystal's structure and ground state.", "The gap in r²SCAN is typically 20 to 30% too narrow, by our tests."], "values": {"filled_shells": {"Ba 5p": {"electrons_per_atom": 5.9, "centre_eV": -10.63, "lower_mark_eV": -10.8, "upper_mark_eV": -10.4}, "Bi 6s": {"electrons_per_atom": 0.9, "centre_eV": -8.39, "lower_mark_eV": -10.2, "upper_mark_eV": -5.9}, "Bi 6p": {"electrons_per_atom": 1.1, "centre_eV": -3.69, "lower_mark_eV": -6.3, "upper_mark_eV": -1.9}, "O 2p": {"electrons_per_atom": 5.1, "centre_eV": -1.46, "lower_mark_eV": -4.3, "upper_mark_eV": -0.3}}, "shares_within_0.3_eV_of_the_valence_band_top_percent": {"O 2p": 97, "Ba 5d": 1, "the rest": 2}, "shares_within_0.3_eV_of_the_conduction_band_bottom_percent": {"O 2p": 53, "Bi 6s": 25, "Ba 5d": 3, "the rest": 18}, "shares_of_the_highest_filled_state_percent": {"O 2p": 99, "the rest": 1}, "shares_of_the_lowest_empty_state_percent": {"O 2p": 50, "Bi 6s": 25, "Ba 5d": 4, "the rest": 21}}, "structure": {"cell": {"a": 8.559}, "sites": [["Na", "2a", 0, 0, 0], ["Ba", "8c", 0.25, 0.25, 0.25], ["Bi", "6b", 0, 0.5, 0.5], ["O", "12d", 0.25, 0, 0.5], ["O", "12e", 0.2663, 0, 0]], "relaxed_in": "r²SCAN", "starting_structure": "a calculated one from the Materials Project"}, "ground_state": {"method": "r²SCAN", "program": "our DFT code", "energy_above_hull_meV_per_atom": 0, "magnetic_order": "none"}, "notes_on_the_results": {"notes": ["The highest energy at which Ba 5p holds most of the states is −10.36 eV, and the next band begins 0.45 eV above that."]}, "run_times": {"this_property": ["Our DFT code, r²SCAN single point with density of states, 2 runs (20 atoms, 4×4×4 k-mesh, 9×9×9 k-mesh for the density of states): 15 to 17 s each on 16 vCPUs (AMD EPYC).", "Of these, the runs added for the analysis of the shells (methods run: r²SCAN) used 4.5 vCPU-minutes.", "Of these, the runs added for the analysis of the band edges (methods run: r²SCAN) used 4.0 vCPU-minutes.", "A calculation may also rest on runs that weren't added for it."]}}